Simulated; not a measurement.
{"formula": "TlBr2", "space_group": "I4_1/a", "property": "Bader charges", "method": {"name": "r²SCAN+rVV10, with Bader's analysis of the density", "program": "our DFT code", "known_error": "In our tests on over 100 crystals, our DFT code's and VASP's mean charges of an element differed by 0.01 e in the median, and by about 0.3 e at most, in perchlorates, where our DFT code's match a calculation with all the electrons."}, "notes": ["Sites are numbered by element in the order of the structure's list, and are given only where an element's atoms differ by 0.05 e or more.", "A Bader charge is not an oxidation state: in a salt it's usually smaller, and in an alloy it also counts how the atoms share the space.", "Our own script averages the atoms' charges, and gives any maximum of the density on a bond between two like atoms of a non-metal or metalloid to those atoms.", "The values leave out spin–orbit coupling.", "The remaining notes are on the crystal's structure and ground state.", "The gap of a halide in r²SCAN+rVV10 is typically 25 to 35% too narrow, by our tests."], "structure": {"origin_choice": 2, "cell": {"a": 7.253, "c": 16.054}, "sites": [["Tl", "4a", 0, 0.25, 0.125], ["Tl", "4b", 0, 0.25, 0.625], ["Br", "16f", 0.1685, 0.0004, 0.2869]], "relaxed_in": "r²SCAN+rVV10", "starting_structure": "a calculated one from the Alexandria database"}, "values": {"mean_charges_e": {"Tl": 0.92, "Br": -0.46}, "charges_of_unlike_sites_e": {"Tl1": 0.72, "Tl2": 1.12}, "mean_basin_volumes_Å3": {"Tl": 26.6, "Br": 38.3}}, "ground_state": {"method": "r²SCAN+rVV10", "program": "our DFT code", "energy_above_hull_meV_per_atom": 5, "magnetic_order": "none"}, "notes_on_the_results": {"notes": ["The basins leave out 2% of the cell, where the density is under 0.001 electrons per bohr³."]}, "run_times": {"this_property": ["Our DFT code, r²SCAN+rVV10 single point with Bader charges (12 atoms, 5×5×5 k-mesh): 37 s on 4 vCPUs (Intel Xeon)."]}}